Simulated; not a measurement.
{"formula": "ZnSn2O5", "space_group": "Cmcm", "property": "point defect", "of": {"defect": "Cl on O's site", "site": ["O", "4c", 0, 0.7752, 0.25]}, "method": {"name": "HSE06 supercell at one k-point, with the atoms held where r²SCAN left them after a search in PBEsol, and corrected for its size", "program": "VASP 6.6.1, with our DFT code for the band gap and the permittivities, and pydefect 0.10.1 for the correction", "known_error": "Twenty donors' levels were 0.13 eV from measured ones on average, but the eight deeper than 0.1 eV were 0.3 off and the worst 1.2."}, "notes": ["Only the nearest neighbours are listed, so longer bonds may be left out.", "The remaining notes are on the crystal's structure and ground state.", "The gap of an oxide of Zn, Cd, In or tetravalent Sn in r²SCAN is often half the real one."], "caution": "Some of these results are doubtful; see the notes after them.", "values": {"host_band_gap_eV": 2.74, "stable_charges": [1, 0], "transition_levels": [{"charges": "+1/0", "above_valence_band_eV": 2.72, "below_conduction_band_eV": 0.02, "kind": "shallow donor"}]}, "structure": {"cell": {"a": 3.937, "b": 10.326, "c": 10.28}, "sites": [["Zn", "4c", 0, 0.1823, 0.25], ["Sn", "8f", 0, 0.1368, 0.567], ["O", "4c", 0, 0.7752, 0.25], ["O", "8f", 0, 0.0513, 0.1135], ["O", "8f", 0, 0.3076, 0.06]], "relaxed_in": "r²SCAN", "starting_structure": "a calculated one from the Alexandria database"}, "ground_state": {"method": "r²SCAN", "program": "our DFT code", "energy_above_hull_meV_per_atom": 85, "magnetic_order": "none"}, "notes_on_the_results": {"notes": ["Charges from +1 to −1 were calculated, in a supercell of 80 atoms whose images lie 10.3 Å apart. There, at one mean-value k-point, away from Γ, VASP relaxed 13 defect structures with PBEsol, and then, with r²SCAN, the best at each charge that the defect held. A relaxation stops, often at its first step in the second functional, once it is predicted to gain under 4 meV more in the first or 8 meV in the second, and that gain is counted. One that runs out of steps may have up to 50 meV left. The size correction (after Kumagai and Oba) uses a static permittivity of 9.2 to 15.7 by axis. Of three sites it is on the one that is lowest at a charge of +1, by 0.09 and 0.58 eV in PBEsol. Its other charges were started only there, and on another site its levels may differ.", "VASP then ran HSE06 on two of the defect's structures and on the perfect cell, with the atoms held. Those are the states that were stable in r²SCAN or might become so, and the hybrid hasn't tested any other charge. The valence-band top is the perfect cell's highest level, moved by r²SCAN's step from its k-point to the true top, and the gap of 2.7 eV is HSE06's by our DFT code. These values leave out spin–orbit coupling, which hardly changes the ground state's gap.", "As the Fermi level rises through the gap, the defect's charge goes from +1 to 0. (+1/0) is shallow: no deeper state of its electron was found, and a hydrogen-like model with a calculated band mass of 0.25 free-electron masses binds it by roughly 0.022 eV. No negative state was found to be stable in the gap.", "Counting from the valence-band top, the study from r²SCAN's energies, in the same gap, has (+1/0) shallow, about 0.022 eV from the conduction-band bottom by a hydrogen-like model.", "At a charge of +1, it has 2 Sn at 2.51 Å, 2 Zn at 2.60 Å and 4 O at 2.96 Å, where O had 2 Sn at 2.09 Å, 2 Zn at 2.19 Å and 4 O at 2.79 Å, and lies 0.5 Å off the site.", "In HSE06 some of the charge is in a band at a charge of 0, so that state is left out.", "At a charge of −1 the extra electrons spread widely from each of the search's usual starting structures that settled in PBEsol, whose conduction band lies too low. So four distorted starting structures were relaxed again at a k-point where that band lies 1.15 eV higher. The lowest structure that kept those electrons localised was relaxed in r²SCAN at the usual k-point, and kept them there too.", "These further numbers aren't settled. A state at a charge of 0 isn't counted, since some of the charge is in a band. If it is counted, then by HSE06's own states, at +1 and 0, (+1/0) lies 0.55 eV inside the conduction band. The energy of so spread an electron depends on the cell. At its one k-point, the perfect crystal's lowest empty level lies 0.79 eV above the conduction-band bottom, and the electron gains up to 0.13 eV by exchange with itself.", "A shallow level's depth isn't the hybrid's own, since the model takes its mass and permittivity from the study in r²SCAN. HSE06 often makes so wide a gap too narrow, by a few tenths of an eV or, in the widest, by over 2 eV, so levels may lie further from one edge or both than is given, and one just inside the true gap may be missed."]}, "run_times": {"this_property": ["Our DFT code, r²SCAN single point (16 atoms, 48 k-points): 11 s on 4 vCPUs (Intel Xeon Platinum 8259CL).", "Our DFT code, HSE06 single point with band energies (16 atoms, 81 k-points, bands at 3 k-points): 83 s on 16 vCPUs (Intel Xeon).", "Our DFT code, r²SCAN single point with band energies (16 atoms, 96 k-points, bands at 4 k-points): 12 s on 4 vCPUs (Intel Xeon 6975P-C).", "Our DFT code, r²SCAN DFPT Γ-point phonons, permittivity and Born charges with their ground state (16 atoms, 80 k-points, further k-points of its own for the field's response): 6.0 min on 4 vCPUs (Intel Xeon Platinum 8488C).", "pydefect, finite-size charge corrections, 15 runs: 2 to 3 s each on 4 vCPUs (AMD EPYC), summing to 43 s.", "Its runs, timed or not, include those on the perfect crystal, and the semilocal search for the defect's structures."]}}